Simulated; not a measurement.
{"formula": "TiCr2", "space_group": "P6_3/mmc", "property": "the elastic constants, and the bulk, shear and Young's moduli", "method": {"name": "small strains, starting from the crystal as relaxed in PBE+D3", "program": "our DFT code", "run_in": "PBE+D3", "as_run": ["Our DFT code strained the relaxed crystal, in PBE+D3."], "in_general": "The cell is strained slightly along each independent direction, its atoms are relaxed, and the elastic constants are read from the stresses, in the ground state's own method and magnetic order. The moduli are Hill's means for a dense polycrystal at 0 K. They say how a perfect crystal gives at first, and nothing of when it yields or breaks. Our DFT code, VASP or ABINIT gives the forces and stresses, and our own scripts fit the constants to them. Outside our DFT code they also relax the atoms, and they correct VASP's stress for its cutoff."}, "notes": ["Our DFT code strained the relaxed crystal, in PBE+D3."], "values": {"bulk_modulus_in_GPa": 211, "shear_modulus_in_GPa": 77, "Young's_modulus_in_GPa": 206}, "structure": {"cell": {"a": 4.83, "c": 7.736}, "sites": [["Ti", "4f", "1/3", "2/3", 0.0605], ["Cr", "2a", 0, 0, 0], ["Cr", "6h", 0.8299, 0.6598, 0.25]], "relaxed_in": "PBE+D3", "starting_structure": "a measured one from the Crystallography Open Database"}, "notes_on_the_results": {"notes": ["Elastic constants in GPa (atoms relaxed under strains of about 2%, x along a and y in the plane of a and b): C₁₁ = 337, C₁₂ = 149, C₁₃ = 155, C₃₃ = 312, C₄₄ = 61.3.", "A polycrystal, by Hill's mean: bulk modulus 211 GPa, shear modulus 77.1 GPa, Young's modulus 206 GPa, Poisson's ratio 0.34."]}, "run_times": {"this_calculation": ["Our DFT code, PBE+D3 relaxation in a fixed cell for the elastic constants, 4 runs (12 atoms, 1,764 k-points, 4 steps): 12 s to 1.9 min each on 16 vCPUs (AMD EPYC), summing to 3.6 min."]}}